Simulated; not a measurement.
{"formula": "BaBeNpS4", "space_group": "P2_1/m", "property": "relaxed structure and formation energy", "method": {"name": "r²SCAN", "program": "dft", "known_error": "On compounds of Pa to Cm in our tests, with or without rVV10, it missed over 50 measured formation enthalpies by 0.07 to 0.08 eV per atom and 147 volumes by 2.2% on average."}, "notes": ["A learned potential took the relaxation's first steps, and DFT finished it. No distortion of lower symmetry was looked for, except any that an order of spins or orbitals brings, so the crystal may be unstable against one.", "The values with spin–orbit coupling rest on a further run, with no atom moved and the spins started along c. All the others leave it out. With Pa to Cm we haven't tested the coupling's effect on the formation energy against measurement, and it can differ much between functionals and between programs.", "The hull is built from a list of measured and predicted phases of these elements, in the same method. Most of those were relaxed by a learned potential and then loosely by DFT, which in a few left the potential's cell as it was.", "In our tests the cohesive energies of Th to Cm missed by up to 1 eV per atom.", "A label such as S1 counts that element's sites, in the structure's order.", "The formation energy is relative to bcc Ba, hcp Be, α-Np and orthorhombic S₈.", "Our list of phases has no other structure of this formula, so none was compared.", "A partly filled 5f shell has several states in r²SCAN, and a calculation can end in one that is up to 0.1 eV per atom above the lowest, with another gap and another ranking of the magnetic orders.", "The moments on neptunium are the spins alone, without the orbital moment, which opposes the spin and is usually as large or larger. The real moments on neptunium, and their order, may be quite different, or they may vanish.", "Neptunium has no stable isotope, so this crystal is radioactive.", "r²SCAN can choose the wrong magnetic order, or give one to a crystal that really has none."], "caution": "Some of these results are doubtful; see the notes after them.", "structure": {"cell": {"a": 6.213, "b": 6.404, "c": 8.466, "beta": 108.72}, "sites": [["Ba", "2e", 0.2383, 0.25, 0.4354], ["Be", "2e", 0.7189, 0.25, 0.8231], ["Np", "2e", 0.2679, 0.25, 0.9441], ["S", "2e", 0.9029, 0.25, 0.653], ["S", "2e", 0.9262, 0.25, 0.0711], ["S", "4f", 0.493, 0.5024, 0.784]], "relaxed_in": "r²SCAN", "before_relaxation": {"source": "a calculated one from the Alexandria database", "space_group": "P2_1/m", "cell": {"a": 6.179, "b": 6.41, "c": 8.492, "beta": 108.72}, "sites": [["Ba", "2e", 0.2387, 0.25, 0.435], ["Be", "2e", 0.7189, 0.25, 0.8241], ["Np", "2e", 0.2694, 0.25, 0.9452], ["S", "2e", 0.9062, 0.25, 0.6563], ["S", "2e", 0.9267, 0.25, 0.0711], ["S", "4f", 0.4914, 0.5034, 0.7847]]}}, "values": {"formation_energy_eV_per_atom": -1.832, "energy_above_hull_meV_per_atom": 74, "cohesive_energy_eV_per_atom": 4.98, "band_gap_eV": 0.54, "gap_is_direct": false, "least_direct_gap_eV": 0.58, "density_g_per_cm3": 5.33, "volume_Å3_per_atom": 22.79, "magnetic_order": "ferromagnetic", "kind_of_order_is_decided_in_this_method": false, "net_moment_μB_per_formula_unit": 3.0, "formation_energy_with_spin_orbit_eV_per_atom": -1.829, "band_gap_with_spin_orbit_eV": 0.56, "dimensions_of_bonding": 3, "is_polar": false, "nearest_neighbours_Å": {"Be–S": 2.08, "Np–S": 2.67, "Ba–S": 3.07}, "neighbours": {"Ba": "8 S at 3.07 to 3.34 Å [1 more S at 3.95 Å]", "Be": "4 S (1 at 2.08, 2 at 2.10 and 1 at 2.11 Å) [BeS₄ tetrahedron, angles 101 to 113°]", "Np": "8 S (6 at 2.67 to 2.80 and 2 at 3.41 Å) and 2 Be at 3.23 and 3.28 Å [1 more S at 3.88 Å]", "S1": "1 Be at 2.11 Å, 1 Np at 2.76 Å and 3 Ba (1 at 3.19 and 2 at 3.34 Å)", "S2": "1 Be at 2.08 Å, 3 Np (1 at 2.67 and 2 at 3.41 Å) and 1 Ba at 3.07 Å", "S3": "1 Be at 2.10 Å, 2 Np at 2.76 and 2.80 Å and 2 Ba at 3.28 and 3.29 Å"}, "shortest_distances_of_other_pairs_Å": {"Ba–Be": 3.66}, "lowest_mixture_of_other_formulas": [{"formula": "BaNpS3", "space_group": "Pnma", "share_of_atoms": 0.714, "formation_energy_eV_per_atom": -2.18, "structure_is_by_analogy": true}, {"formula": "BeS", "space_group": "F-43m", "share_of_atoms": 0.286, "formation_energy_eV_per_atom": -1.222, "structure_is_from": "the Materials Project"}], "energy_above_that_mixture_meV_per_atom": 74}, "notes_on_the_results": {"notes": ["Through its 8 S, Ba shares faces with 2 Np, edges with 4 Ba, 3 Be and 2 Np, and corners with 2 Ba, 2 Be and 4 Np. Through its 4 S, Be shares edges with 3 Ba and 4 Np, and corners with 2 Ba. Through its 8 S, Np shares faces with 2 Ba, edges with 2 Ba, 4 Be and 4 Np, and corners with 4 Ba and 2 Np.", "The magnetic order is undecided, since the states that were compared may fill their orbitals differently.", "The band gap is indirect, from Γ to the zone-boundary point k = (0, 0.5, 0.5). Both edges of the gap belong to the majority spin. The least direct gap within one spin lies at Γ. r²SCAN puts the filled 5f levels of neptunium too high and the empty ones too low, so the real gap may be much wider than r²SCAN's. Here k is in the reciprocal axes of the conventional cell.", "Spin–orbit coupling changes the gap by at most a third, and on average narrows the direct gaps by under a third of the least one, so the bands are taken not to be inverted by it."]}, "run_times": {"relaxation_and_ground_state": ["The learned potential PET-OMat, first guess at the structure, which DFT may not use (14 atoms): 9 s on 4 vCPUs (AMD EPYC).", "r²SCAN single point, 7 runs (14 atoms): from 23 s (36 k-points, light settings) to 3.8 min (36 k-points, spin-polarised, light settings) on 4 vCPUs (Intel Xeon), summing to 9.8 min.", "r²SCAN single point, 13 runs (spin-polarised): from 26 s (28 atoms, 24 k-points, light settings) to 7.4 min (28 atoms, 72 k-points) on 16 vCPUs (Intel Xeon), summing to 38 min.", "r²SCAN relaxation, with its SCF unconverged (14 atoms, 60 k-points, spin-polarised): 58 s on 16 vCPUs (Intel Xeon).", "r²SCAN relaxation, 3 runs (spin-polarised): from 2.5 min (28 atoms, 36 k-points, 2 steps) to 12 min (14 atoms, 60 k-points, 7 steps) on 16 vCPUs (Intel Xeon), summing to 21 min.", "r²SCAN single point with band energies, 3 runs (14 atoms, spin-polarised): from 2.6 min (36 k-points, bands at 15 k-points) to 4.3 min (120 k-points, bands at 50 k-points) on 16 vCPUs (Intel Xeon), summing to 11 min.", "r²SCAN+SOC single point with band energies, 2 runs (14 atoms, 36 k-points): 7.3 min (bands at 15 k-points) and 14 min (with a search for the band edges over many further k-points) on 16 vCPUs (Intel Xeon).", "Together these used 25 vCPU-hours."]}}